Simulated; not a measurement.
{"material": "amorphous SiO₂/largely crystalline HfO₂ with an oxide layer of 50% Ca and 50% Pr", "family": "dipole layers between amorphous silica and largely crystalline hafnia", "design": {"dopant": "Pr", "codopant": "Ca", "share": 50}, "added_cations_1e14_per_cm2": {"Ca": 3.63, "Pr": 3.63}, "method": "Learned potentials made this structure. NEP89 quenched the two films, and PET-MAD relaxed them, and then, with every mass set to 25 u, melted the middle of the stack at 5000 K, held it at 3200 K for 4.5 ps, cooled it to 1400 K in 9 ps and then to 100 K, and relaxed it. r²SCAN in our DFT code at 500 eV (PAW, Γ point, dipole correction) then relaxed it for up to 12 steps, towards 0.12 eV/Å. Atoms tagged 0 stayed where the potentials put them, and those tagged 2 moved as one body. The undoped stacks' and crystalline oxides' values were calculated beforehand in our DFT code, with the same PAW files. A threshold shift is the vacuum step of a blank, which is the same stack with a layer of HfO₂, less this stack's. The learned potential is poor for open 4f shells, so it melted La in place of Pr, and only the DFT relaxation tells the two apart. There Pr is trivalent, with its 4f electrons held in the core, so their levels are left out of the gap.", "check_against_measurements": "This method missed its check: for six elements, differences between mean shifts were 0.32 V off, where 0.25 was allowed and predicting no change gives 0.44. That supports a large change's direction, and not its size. The other quantities are unchecked. No measured shift was compared for Ca. No measured shift was compared for Pr.", "limits": "There is no silicon channel, gate metal or fixed charge, and the layer was put at the interface by hand. The potentials have no explicit long-range electrostatics. PET-MAD's energies favour large dipoles more than r²SCAN's do, so it probably exaggerates differences between layers. The slab's free faces can set its gap. The melt's height is fixed by an assumed volume for each oxide, which the added thickness mostly repeats.", "note": "This is one small glass. Its step scatters from glass to glass by 0.6 to 1.2 V, depending on the layer, so only the mean of many is a prediction. A state's shares are as our DFT code divides it among the atoms, and another division would give other shares.", "caution": "Some of these results are doubtful; see the notes after them.", "zero_of_the_shifts": "The blank only adds HfO₂ to HfO₂, which should shift nothing, yet its vacuum step lies 0.26 ± 0.05 V from that of the stack with no layer, for an unknown cause. So the zero of these shifts is unsure by about that much, and those from the blank were mostly more negative than the measured ones.", "threshold_shift_of_all_cells_V": {"mean": -0.807, "standard_error": 0.086, "cells": 125, "mean_from_the_stack_with_no_layer": -0.549}, "r2SCAN": {"vacuum_step_hafnia_less_silica_eV": -1.935, "slab_gap_eV": 3.384, "highest_filled_state_shares": {"Si": 0.04, "O": 0.94, "Hf": 0.0, "Ca": 0.01, "Pr": 0.02}, "lowest_empty_state_shares": {"Si": 0.0, "O": 0.38, "Hf": 0.61, "Ca": 0.0, "Pr": 0.0}, "threshold_shift_V": 0.391, "largest_force_left_eV_per_angstrom": 0.074, "dopants": {"Ca": {"effective_coordination_number": 4.96, "oxygen_bond_angstrom": 2.362, "share_of_its_oxygens_on_Si": 0.38, "share_of_its_oxygens_on_Hf": 0.52}, "Pr": {"effective_coordination_number": 4.47, "oxygen_bond_angstrom": 2.346, "share_of_its_oxygens_on_Si": 0.61, "share_of_its_oxygens_on_Hf": 0.28}}, "Si_O_Si_bridges": 43, "oxygens_on_one_Si": 10, "O_O_bonds": 0}, "structure_from_the_learned_potentials": {"cell_angstrom": [10.5, 10.5, 29.0], "elements": "Si O Si Si Si O O O O Si O O Si O O O O O Si O O Si O O Si Si O Si O Si O O O O Si O O Si O Si O O O Si Si O Si Si Si O Si O O O Si O O O O O O O O Si O O O O O Si O O Hf O Hf O O O O O O Hf O O O Hf Hf O Hf O O Hf Hf Hf O O Hf O Hf O O Hf Hf Hf O Hf O O O Hf O O Hf Hf Hf O O O O O O Hf O O Hf O O O O O O O O O O Hf O O Hf Hf O O O O Ca Pr O O O Ca Ca O O O Ca O O Pr Pr Pr O O", "tags": "000010011100010000011100110110011101101110000110110000111001101111001000221212122212212122222111211121122122221122122121122111222221111112111111111111111111111111", "positions_angstrom": [[8.664, 9.329, 6.181], [10.185, 8.838, 6.12], [7.684, 6.596, 6.034], [7.259, 2.282, 8.46], [7.944, 7.629, 11.578], [2.057, 10.131, 6.102], [5.978, 1.662, 7.666], [2.439, 5.332, 10.695], [4.985, 6.36, 12.729], [2.824, 2.413, 9.005], [9.453, 3.037, 5.188], [3.985, 9.291, 7.578], [4.941, 5.082, 6.208], [9.723, 9.702, 9.659], [10.035, 4.465, 7.436], [1.264, 8.725, 8.166], [8.048, 9.364, 7.701], [1.68, 3.224, 8.234], [7.469, 8.053, 8.501], [2.384, 2.077, 10.571], [3.429, 7.429, 9.302], [1.158, 1.091, 11.03], [6.226, 5.941, 5.691], [8.746, 0.332, 5.571], [5.308, 4.402, 9.12], [5.996, 5.408, 11.864], [8.416, 2.32, 7.345], [9.046, 0.542, 10.366], [4.178, 3.247, 9.356], [5.539, 1.998, 6.121], [4.389, 0.881, 5.85], [2.776, 7.603, 11.853], [0.896, 7.518, 10.27], [7.792, 1.284, 9.621], [3.386, 0.126, 6.892], [10.32, 1.587, 10.282], [0.144, 4.796, 9.772], [2.026, 5.938, 6.055], [8.63, 0.276, 11.869], [5.545, 9.674, 11.734], [6.774, 3.698, 9.06], [6.88, 1.986, 5.198], [7.811, 8.13, 5.433], [4.512, 8.522, 8.879], [0.859, 4.606, 8.35], [9.16, 1.102, 14.335], [10.351, 1.977, 13.698], [1.22, 8.806, 6.544], [2.432, 6.887, 10.447], [5.318, 5.409, 10.374], [9.922, 4.499, 5.808], [8.8, 5.603, 5.412], [1.813, 5.718, 7.656], [5.887, 7.891, 8.36], [3.915, 7.558, 12.961], [9.632, 3.209, 12.912], [6.832, 8.692, 12.111], [4.932, 5.23, 7.811], [3.539, 5.602, 5.589], [1.575, 10.089, 10.538], [0.915, 2.281, 14.902], [0.9, 5.006, 5.291], [4.948, 9.377, 10.228], [0.689, 9.016, 9.649], [7.983, 7.854, 9.986], [1.649, 4.584, 13.272], [4.967, 3.49, 5.897], [1.839, 7.519, 5.802], [9.324, 7.646, 12.357], [8.409, 1.913, 5.774], [7.998, 6.759, 7.649], [3.024, 1.074, 8.135], [6.319, 5.201, 22.287], [7.43, 3.451, 21.996], [5.177, 10.374, 19.615], [10.152, 10.449, 21.799], [0.654, 9.353, 14.656], [7.761, 1.702, 23.81], [6.403, 10.256, 18.007], [4.952, 1.698, 23.762], [10.151, 3.444, 21.794], [3.654, 10.448, 23.385], [3.336, 6.301, 18.746], [2.182, 10.448, 21.993], [7.432, 10.453, 21.997], [2.13, 3.851, 15.001], [1.067, 1.698, 22.276], [5.817, 5.153, 19.947], [1.069, 8.698, 22.278], [2.51, 8.699, 23.808], [2.51, 1.701, 23.802], [8.907, 3.448, 23.383], [1.069, 5.197, 22.277], [9.884, 3.248, 19.591], [0.964, 1.789, 20.15], [4.506, 9.09, 12.88], [6.32, 8.702, 22.285], [5.864, 7.221, 17.979], [10.024, 7.166, 19.623], [8.347, 3.928, 18.494], [4.903, 10.451, 21.802], [4.768, 7.254, 19.738], [1.729, 5.208, 18.327], [8.906, 10.451, 23.385], [7.763, 5.199, 23.812], [2.147, 1.924, 18.183], [10.204, 1.699, 23.755], [4.953, 5.2, 23.761], [2.181, 6.948, 21.994], [6.316, 1.702, 22.286], [0.933, 0.32, 17.964], [5.914, 5.158, 16.315], [3.655, 6.947, 23.386], [3.652, 3.448, 23.385], [10.404, 0.016, 19.652], [10.15, 6.947, 21.795], [4.953, 8.698, 23.758], [6.499, 2.179, 15.434], [2.51, 5.198, 23.807], [3.836, 8.922, 19.404], [6.114, 1.694, 20.213], [8.909, 6.949, 23.386], [7.763, 8.705, 23.812], [0.787, 8.69, 20.221], [4.76, 3.168, 19.716], [2.932, 3.714, 19.142], [4.902, 6.949, 21.802], [10.205, 5.196, 23.752], [4.902, 3.449, 21.803], [2.182, 3.45, 21.99], [10.205, 8.694, 23.754], [8.253, 6.652, 18.708], [6.297, 8.665, 20.206], [9.19, 9.045, 18.906], [3.798, 1.334, 19.176], [7.521, 8.552, 17.881], [0.641, 3.394, 18.002], [7.431, 6.952, 22.002], [5.095, 3.356, 15.957], [6.842, 5.217, 18.144], [2.799, 9.181, 16.478], [9.012, 1.452, 19.309], [0.597, 6.895, 18.006], [8.426, 8.713, 16.211], [0.397, 8.871, 16.782], [10.468, 5.321, 11.86], [3.194, 2.491, 16.541], [5.727, 0.703, 12.085], [3.251, 7.533, 14.385], [9.106, 9.375, 13.903], [7.485, 1.752, 17.621], [0.438, 5.216, 20.042], [7.465, 6.061, 11.812], [5.74, 3.273, 17.991], [3.484, 3.844, 11.988], [5.967, 3.914, 12.379], [0.97, 1.189, 12.642], [7.307, 2.041, 13.075], [3.842, 7.247, 16.523], [2.555, 10.139, 14.545], [2.276, 5.292, 16.376], [3.952, 3.585, 14.292]]}, "structure_after_r2SCAN": {"cell_angstrom": [10.5, 10.5, 29.0], "elements": "Si O Si Si Si O O O O Si O O Si O O O O O Si O O Si O O Si Si O Si O Si O O O O Si O O Si O Si O O O Si Si O Si Si Si O Si O O O Si O O O O O O O O Si O O O O O Si O O Hf O Hf O O O O O O Hf O O O Hf Hf O Hf O O Hf Hf Hf O O Hf O Hf O O Hf Hf Hf O Hf O O O Hf O O Hf Hf Hf O O O O O O Hf O O Hf O O O O O O O O O O Hf O O Hf Hf O O O O Ca Pr O O O Ca Ca O O O Ca O O Pr Pr Pr O O", "tags": "000010011100010000011100110110011101101110000110110000111001101111001000221212122212212122222111211121122122221122122121122111222221111112111111111111111111111111", "positions_angstrom": [[8.664, 9.329, 6.181], [10.185, 8.838, 6.12], [7.684, 6.596, 6.034], [7.259, 2.282, 8.46], [7.986, 7.613, 11.554], [2.057, 10.131, 6.102], [5.978, 1.662, 7.666], [2.428, 5.352, 10.73], [5.067, 6.304, 12.708], [2.825, 2.416, 9.003], [9.453, 3.037, 5.188], [3.985, 9.291, 7.578], [4.941, 5.082, 6.208], [9.743, 9.735, 9.666], [10.035, 4.465, 7.436], [1.264, 8.725, 8.166], [8.048, 9.364, 7.701], [1.68, 3.224, 8.234], [7.469, 8.053, 8.501], [2.398, 2.089, 10.578], [3.436, 7.434, 9.326], [1.177, 1.11, 11.055], [6.226, 5.941, 5.691], [8.746, 0.332, 5.571], [5.31, 4.388, 9.107], [6.076, 5.356, 11.83], [8.416, 2.32, 7.345], [9.056, 0.564, 10.384], [4.189, 3.232, 9.338], [5.539, 1.998, 6.121], [4.389, 0.881, 5.85], [2.826, 7.599, 11.883], [0.916, 7.552, 10.308], [7.802, 1.292, 9.625], [3.386, 0.126, 6.892], [10.332, 1.608, 10.329], [0.156, 4.81, 9.767], [2.026, 5.938, 6.055], [8.638, 0.292, 11.886], [5.592, 9.662, 11.734], [6.786, 3.708, 9.041], [6.88, 1.986, 5.198], [7.811, 8.13, 5.433], [4.512, 8.522, 8.879], [0.859, 4.606, 8.35], [9.256, 1.136, 14.36], [10.426, 2.044, 13.734], [1.22, 8.806, 6.544], [2.437, 6.903, 10.472], [5.319, 5.366, 10.383], [9.922, 4.499, 5.808], [8.8, 5.603, 5.412], [1.813, 5.718, 7.656], [5.887, 7.891, 8.36], [4.005, 7.49, 12.954], [9.677, 3.237, 12.909], [6.871, 8.664, 12.096], [4.932, 5.23, 7.811], [3.539, 5.602, 5.589], [1.591, 10.104, 10.565], [0.982, 2.422, 14.916], [0.9, 5.006, 5.291], [4.972, 9.386, 10.231], [0.702, 9.037, 9.655], [8.021, 7.874, 9.972], [1.68, 4.675, 13.316], [4.967, 3.49, 5.897], [1.839, 7.519, 5.802], [9.353, 7.622, 12.352], [8.409, 1.913, 5.774], [7.998, 6.759, 7.649], [3.024, 1.074, 8.135], [6.392, 5.432, 22.324], [7.504, 3.682, 22.034], [5.264, 10.614, 19.652], [10.226, 10.68, 21.836], [0.574, 9.178, 14.603], [7.835, 1.933, 23.848], [6.5, 10.504, 18.064], [5.026, 1.929, 23.8], [10.224, 3.675, 21.832], [3.728, 10.679, 23.423], [3.417, 6.53, 18.778], [2.256, 10.678, 22.031], [7.506, 10.684, 22.035], [2.197, 4.004, 15.051], [1.141, 1.929, 22.313], [5.91, 5.378, 19.982], [1.142, 8.929, 22.316], [2.584, 8.93, 23.846], [2.583, 1.932, 23.839], [8.98, 3.679, 23.421], [1.142, 5.428, 22.314], [9.973, 3.476, 19.619], [1.05, 2.012, 20.19], [4.567, 9.036, 12.875], [6.393, 8.933, 22.322], [5.919, 7.442, 18.0], [10.106, 7.393, 19.639], [8.435, 4.168, 18.53], [4.976, 10.682, 21.84], [4.844, 7.49, 19.774], [1.82, 5.425, 18.36], [8.98, 10.682, 23.423], [7.837, 5.43, 23.85], [2.241, 2.144, 18.226], [10.278, 1.93, 23.793], [5.027, 5.431, 23.799], [2.255, 7.179, 22.032], [6.39, 1.932, 22.324], [1.049, 0.525, 18.008], [5.971, 5.385, 16.334], [3.729, 7.178, 23.424], [3.726, 3.679, 23.423], [10.495, 0.235, 19.67], [10.223, 7.178, 21.832], [5.026, 8.929, 23.796], [6.595, 2.398, 15.44], [2.583, 5.429, 23.845], [3.927, 9.157, 19.427], [6.201, 1.931, 20.256], [8.982, 7.18, 23.424], [7.836, 8.936, 23.85], [0.852, 8.914, 20.266], [4.852, 3.407, 19.744], [3.013, 3.94, 19.207], [4.975, 7.18, 21.84], [10.278, 5.428, 23.789], [4.975, 3.68, 21.841], [2.255, 3.681, 22.028], [10.278, 8.925, 23.792], [8.316, 6.887, 18.752], [6.38, 8.893, 20.246], [9.302, 9.271, 18.868], [3.895, 1.568, 19.214], [7.58, 8.773, 17.917], [0.722, 3.608, 18.034], [7.504, 7.183, 22.04], [5.18, 3.571, 15.966], [6.92, 5.445, 18.163], [2.85, 9.347, 16.349], [9.112, 1.681, 19.333], [0.68, 7.112, 18.037], [8.371, 8.872, 16.208], [0.498, 9.083, 16.782], [10.494, 5.35, 11.877], [3.292, 2.761, 16.62], [5.77, 0.676, 12.148], [3.355, 7.454, 14.385], [9.056, 9.375, 13.91], [7.581, 1.989, 17.655], [0.52, 5.444, 20.08], [7.527, 6.035, 11.744], [5.828, 3.508, 18.011], [3.498, 3.911, 12.026], [6.076, 3.873, 12.372], [1.04, 1.207, 12.684], [7.373, 2.04, 13.127], [3.921, 7.407, 16.567], [2.511, 9.919, 14.246], [2.364, 5.487, 16.417], [4.012, 3.749, 14.322]]}, "notes_on_the_results": {"known_limit": "Where our DFT code holds a lanthanide's 4f shell in the core, it uses pslibrary's PAW files with an added f projector. That projector was set by agreement with VASP, so a repeat in VASP isn't wholly independent. "}, "run_times": ["melt and quench of 2 cells with the learned potential PET-MAD, 64 runs (162 atoms): 2,072 to 5,404 s each on 4 vCPUs (AMD EPYC, Intel Xeon).", "r²SCAN relaxation in our DFT code, 126 runs (162 atoms): 146 to 1,388 s each on 16 vCPUs (AMD EPYC, Intel Xeon).", "HSE06 single point in our DFT code, 4 runs (162 atoms): 453 to 1,267 s each on 16 vCPUs (AMD EPYC, Intel Xeon)."]}